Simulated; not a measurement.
{"formula": "RhPtAs", "space_group": "F-43m", "property": "optical response and colour of a metal", "method": {"name": "r²SCAN", "program": "dft", "known_error": "In our tests on 21 metals, its reflectance near 633 nm missed the measured one by 4 percentage points in the median, but by 19 to 28 in copper, TiN and AuAl₂, and in an earlier test by 38 in VN."}, "notes": ["The spectrum is that of independent particles, without local fields or spin–orbit coupling. The free electrons' damping isn't calculated, but taken as 0.1 eV. The transitions between bands are smeared by 0.1 eV, and their lifetimes, which would smooth peaks and dips, are left out.", "A reflectance is a flat surface's at normal incidence, and the colour is that of its mirror reflection in daylight. They and ε are means over polarisations. The film is free-standing and has that mean ε, and the sunlight is AM1.5G. The sphere is far smaller than the wavelength, and a value for a range is a mean over photon energy. The dip is the lowest clear local minimum from 390 to 750 nm, and its place is only rough.", "The lowest plasmon is taken as the first energy at which ε₁ rises through zero with an ε₂ under 2, or under 5 if that zero is sharp. The strongest peak of energy loss can lie far higher. Over 8 eV ε₁ often grazes zero, so the plasmon can be many eV wide, and another zero could have counted. Its energy hasn't been tested against measurement."], "structure": {"cell": {"a": 5.783}, "sites": [["Rh", "4a", 0, 0, 0], ["Pt", "4b", 0.5, 0.5, 0.5], ["As", "4c", 0.25, 0.25, 0.25]], "relaxed_in": "r²SCAN", "starting_structure": "a calculated one from the Open Quantum Materials Database"}, "values": {"unscreened_plasma_energy_of_free_electrons_eV": 4.41, "lowest_plasmon_eV": 9.1, "interband_onset_eV": null, "reflectance_percent": {"450 nm": 42, "550 nm": 49, "633 nm": 58, "650 nm": 56}, "permittivity_at_633_nm": {"ε1": -1.9, "ε2": 23}, "dip_in_reflectance": {"wavelength_nm": 480, "reflectance_percent": 40}, "interband_ε2": {"0.5 eV": 14, "0.75 eV": 25, "1 eV": 34, "1.25 eV": 30, "1.5 eV": 25, "2 eV": 22, "3 eV": 12, "5 eV": 9.7}, "plasmonic_quality_−ε1/ε2_at_633_nm": 0.08, "colour_CIELAB": {"L*": 76, "a*": 7, "b*": 9, "C*": 12}, "sunlight_absorbed_by_an_opaque_piece_percent": 46, "daylight_through_a_10_nm_film_percent": 30, "absorption_of_a_small_sphere_in_water_um2_per_um3": {"400 to 700 nm": 16, "700 to 1350 nm": 5.0}, "mean_interband_ε2_from_800_to_2500_nm": 27}, "ground_state": {"method": "r²SCAN", "program": "dft", "energy_above_hull_meV_per_atom": 85, "magnetic_order": "none"}, "notes_on_the_results": {"notes": ["The mean ε₁ first rises through zero at 0.69 eV, but with an ε₂ of 27 that is too damped to count as a plasmon. The lowest zero that is sharp, or has little loss, is the plasmon at 9.10 eV.", "Up to 8 eV, the mean ε₂ of the transitions between bands has local peaks of 34 at 1.0 eV, 17 at 3.4 eV, 13 at 4.4 eV and 7.1 at 7.6 eV. It is already over 1 at 0.3 eV, the lowest energy that is looked at, so no onset is given. A clear window, in which it stays under 1 just above the plasmon, is looked for only where the plasmon lies under 5 eV.", "Between 0.5 and 5 eV, a small sphere of it in water absorbs with its most prominent peak at 3.96 eV, where its cross-section for each volume is 37 μm² per μm³ and ε is 0.47 + 9.8i. By 5 eV that cross-section has risen further, to 48. The sphere's plasmon needs ε₁ near −3.5 and a small ε₂."]}, "run_times": {"this_property": ["r²SCAN single point with independent-particle optics (3 atoms, 11×11×11 k-mesh, 53 bands, k·p interpolation between the k-points): 26 s on 4 vCPUs (AMD EPYC)."]}}